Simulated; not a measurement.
{"formula": "HfPdAs2", "space_group": "P4/nmm", "property": "electric field gradients and quadrupole couplings", "method": {"name": "r²SCAN", "program": "dft", "known_error": "In our tests on 74 crystals, 83 quadrupole couplings of various elements lay typically 10% from the measured ones, and within 25% four times in five, though small ones can be far off."}, "notes": ["The gradients are for atoms at rest. Vzz is the tensor's principal value of largest size. A coupling is the size of eQVzz/h, for the isotope's tabulated quadrupole moment Q (Stone, IAEA, INDC(NDS)-0833, 2021). A site's number counts its element's sites in the structure's order.", "Spin–orbit coupling is left out, which can move the gradients at and beside Hf. In our tests it moved some heavy elements' by next to nothing, and Bi's in Bi₂Se₃ by over half."], "caution": "Some of these results are doubtful; see the notes after them.", "structure": {"origin_choice": 2, "cell": {"a": 3.875, "c": 9.24}, "sites": [["Hf", "2c", 0.25, 0.25, 0.2719], ["Pd", "2a", 0.75, 0.25, 0], ["As", "2b", 0.75, 0.25, 0.5], ["As", "2c", 0.25, 0.25, 0.8119]], "relaxed_in": "r²SCAN", "starting_structure": "a calculated one from the Alexandria database"}, "values": {"sites": {"Hf": {"Vzz_1e21_V_per_m2": -4.26, "asymmetry": 0.0, "isotope": "177Hf", "quadrupole_coupling_size_MHz": 347, "highest_NQR_line_MHz": 74.4}, "Pd": {"Vzz_1e21_V_per_m2": null}, "As1": {"Vzz_1e21_V_per_m2": -18.0, "asymmetry": 0.0, "Vzz_axis": "along c", "isotope": "75As", "quadrupole_coupling_size_MHz": 135, "highest_NQR_line_MHz": 67.6}, "As2": {"Vzz_1e21_V_per_m2": 8.07, "asymmetry": 0.0, "Vzz_axis": "along c", "isotope": "75As", "quadrupole_coupling_size_MHz": 60.7, "highest_NQR_line_MHz": 30.3}}}, "ground_state": {"method": "r²SCAN", "program": "dft", "energy_above_hull_meV_per_atom": 96, "magnetic_order": "none"}, "notes_on_the_results": {"notes": ["In 10²¹ V/m², Vzz comes out as +7.17 (asymmetry 0.00) at Pd. That isn't given as a value, since it's what is left of large parts that cancel, on which our codes have disagreed.", "By Löwdin's projections, As1's p orbital along the axis of Vzz holds 1.32 electrons, and the two across it 1.05 each on average; As2's p orbital along the axis of Vzz holds 1.19 electrons, and the two across it 1.28 each on average. These counts move charge from anions to cations, so they compare only between sites with like neighbours, and to about 0.03 electron. In our tests such counts followed large changes of a gradient, but not always those of about 10%.", "At Hf, a coarser mesh of k-points may change the gradient by up to a quarter, or by 0.04 × 10²¹ V/m² where it is small."]}, "run_times": {"this_property": ["r²SCAN single point with electric field gradients (8 atoms, 2,700 k-points): 9 s on 16 vCPUs (AMD EPYC).", "r²SCAN single point with electric field gradients (8 atoms, 1,352 k-points): 44 s on 4 vCPUs (Intel Xeon).", "r²SCAN single point (8 atoms, 648 k-points): 31 s on 4 vCPUs (Intel Xeon).", "Together these used 7.4 vCPU-minutes."]}}